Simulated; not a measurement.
{"formula": "MgRhIr2", "space_group": "Imma", "property": "relaxed structure and formation energy", "method": {"name": "r²SCAN", "program": "dft", "known_error": "On alloys and other crystals with few anions or none in our tests, it missed measured formation enthalpies by 0.05 eV per atom and volumes by 1.5% on average. Its competing phases and elements may have used any of our builds. Put on one zero, their energies agreed within 0.13 meV per atom in nine of ten, but about one magnetic run in fifty ended in another state."}, "notes": ["A learned potential took the relaxation's first steps, and DFT finished it. No distortion of lower symmetry was looked for, except any that an order of spins or orbitals brings, so the crystal may be unstable against one.", "The values with spin–orbit coupling rest on a further run, with no atom moved. All the others leave it out.", "The hull is built from a list of measured and predicted phases of these elements, in the same method. Most of those were relaxed by a learned potential and then loosely by DFT, which in a few left the potential's cell as it was.", "In our tests the cohesive energies of 22 transition metals missed by 0.4 eV per atom on average, and a compound carries its elements' errors in proportion.", "The states at the Fermi level are averaged over about 0.1 eV.", "A label such as Ir1 counts that element's sites, in the structure's order.", "The formation energy is relative to hcp Mg, fcc Rh and fcc Ir."], "structure": {"cell": {"a": 5.482, "b": 7.641, "c": 5.465}, "sites": [["Mg", "4c", 0.25, 0.25, 0.25], ["Rh", "4a", 0, 0, 0], ["Ir", "4b", 0, 0, 0.5], ["Ir", "4d", 0.25, 0.25, 0.75]], "relaxed_in": "r²SCAN", "before_relaxation": {"source": "a calculated one from the Alexandria database", "space_group": "Imma", "cell": {"a": 5.528, "b": 7.764, "c": 5.479}, "sites": [["Mg", "4c", 0.25, 0.25, 0.25], ["Rh", "4a", 0, 0, 0], ["Ir", "4b", 0, 0, 0.5], ["Ir", "4d", 0.25, 0.25, 0.75]]}}, "values": {"formation_energy_eV_per_atom": -0.235, "energy_above_hull_meV_per_atom": 50, "cohesive_energy_eV_per_atom": 5.59, "band_gap_eV": 0.0, "states_at_fermi_level_per_eV_per_atom": 0.77, "unenhanced_sommerfeld_coefficient_mJ_per_K2_per_mol_of_atoms": 1.81, "density_g_per_cm3": 14.84, "volume_Å3_per_atom": 14.31, "magnetic_order": "none", "formation_energy_with_spin_orbit_eV_per_atom": -0.245, "band_gap_with_spin_orbit_eV": 0.0, "states_at_fermi_level_with_spin_orbit_per_eV_per_atom": 0.81, "dimensions_of_bonding": 3, "is_polar": false, "nearest_neighbours_Å": {"Mg–Ir": 2.72, "Mg–Rh": 2.72, "Rh–Ir": 2.72}, "neighbours": {"Mg": "4 Rh at 2.72 Å, 6 Ir (4 at 2.72 and 2 at 2.73 Å) and 2 Mg at 2.74 Å [cuboctahedron]", "Rh": "8 Ir (4 at 2.72, 2 at 2.73 and 2 at 2.74 Å) and 4 Mg at 2.72 Å [cuboctahedron]", "Ir1": "4 Mg at 2.72 Å, 4 Ir at 2.72 Å and 4 Rh (2 at 2.73 and 2 at 2.74 Å) [cuboctahedron]", "Ir2": "4 Rh at 2.72 Å, 6 Ir (4 at 2.72 and 2 at 2.74 Å) and 2 Mg at 2.73 Å [cuboctahedron]"}, "shortest_distances_of_other_pairs_Å": {"Rh–Rh": 3.82}, "lowest_mixture_of_other_formulas": [{"formula": "MgIr3", "space_group": "Imm2", "share_of_atoms": 0.625, "formation_energy_eV_per_atom": -0.28, "structure_is_by_analogy": true}, {"formula": "MgRh6Ir", "space_group": "Fm-3m", "share_of_atoms": 0.25, "formation_energy_eV_per_atom": -0.177, "structure_is_by_analogy": true}, {"formula": "MgRh", "space_group": "Pm-3m", "share_of_atoms": 0.125, "formation_energy_eV_per_atom": -0.467, "structure_is_from": "the Materials Project"}], "energy_above_that_mixture_meV_per_atom": 42}, "notes_on_the_results": {"notes": ["The crystal lies 50 meV per atom above another structure of this formula, one from OQMD in space group Imm2. That structure has a formation energy of −0.285 eV per atom and 14.3 Å³ per atom, and is listed with 4 atoms in its primitive cell. On its own mesh of k-points, that structure's gap is zero in r²SCAN.", "No lower state came from starting with parallel or opposed spins."]}, "run_times": {"relaxation_and_ground_state": ["The learned potential PET-MAD, first guess at the structure, which DFT may not use (8 atoms): 13 s on 4 vCPUs (AMD EPYC).", "r²SCAN single point, 8 runs (8 atoms): from 8 s (72 k-points, spin-polarised) to 38 s (9×9×9 k-mesh) on 4 vCPUs (Intel Xeon), summing to 3.0 min.", "r²SCAN single point, 3 runs (spin-polarised, light settings): from 7 s (8 atoms, 300 k-points) to 21 s (16 atoms, 150 k-points) on 16 vCPUs, summing to 42 s.", "r²SCAN relaxation, 2 runs (8 atoms): 7 s (7×7×7 k-mesh, 6 steps) and 8 s (9×9×9 k-mesh, 4 steps) on 16 vCPUs (AMD EPYC).", "r²SCAN single point with band energies (8 atoms, 7×7×7 k-mesh, bands at 280 k-points): 9 s on 16 vCPUs (AMD EPYC).", "r²SCAN single point with density of states (8 atoms, 6×6×6 k-mesh, 12×12×12 k-mesh for the density of states): 6 s on 16 vCPUs (AMD EPYC).", "r²SCAN+SOC single point with density of states (8 atoms, 6×6×6 k-mesh, 12×12×12 k-mesh for the density of states): 40 s on 16 vCPUs (Intel Xeon).", "Together these used 43 vCPU-minutes."]}}